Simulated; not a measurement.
{"formula": "Rb4LaNp3S8", "space_group": "R-3m", "property": "effective masses", "method": {"name": "r²SCAN+rVV10 without spin–orbit coupling or phonons, as the bare bands' conductivity masses, averaged over each edge's carriers at 300 K", "program": "The DFT code and BoltzTraP2 26.3.1", "known_error": "We have no test on magnets or on f bands, whose masses depend strongly on the functional."}, "notes": ["A carrier's mass is the harmonic mean over directions.", "The distance to the next band is the least at one k-point, among the states within 0.1 eV of the edge.", "A density-of-states mass is that of one band with both spins which would hold as many carriers.", "Spin–orbit coupling splits a degenerate valence top, and can make the holes' density-of-states mass lighter.", "The moments are held in their order, which a real crystal may have lost at 300 K. Another order, even of nearly the same energy, can halve or double a heavy mass.", "The calculated cell is nearly 4 copies of a smaller one. That folds the bands, so the next band can be the same one, brought from another wavevector.", "In reality an actinide's 5f bands are much changed by spin–orbit coupling and by correlation, which are left out, so the figures for any edge that is made of them are only a rough guide.", "The remaining notes are on the crystal's structure and ground state.", "A partly filled 5f shell has several states in r²SCAN, and a calculation can end in one that is up to 0.1 eV per atom above the lowest, with another gap and another ranking of the magnetic orders.", "The ground state's moments on neptunium are the spins alone, without the orbital moments that spin–orbit coupling brings. The real moments on neptunium, and their order, may be quite different, or they may vanish.", "r²SCAN puts the filled 5f levels of neptunium too high and the empty ones too low, so the real gap may be much wider than r²SCAN's.", "The ground state's two gaps alone don't show whether spin–orbit coupling has inverted the bands.", "With spin–orbit coupling a gap in r²SCAN+rVV10 is usually too narrow, unless the bands are inverted, so it needn't be nearer the real one than the gap without.", "r²SCAN+rVV10 can choose the wrong magnetic order, or give one to a crystal that really has none."], "caution": "Some of these results are doubtful; see the notes after them.", "structure": {"cell": {"a": 8.409, "c": 22.784}, "sites": [["Rb", "3a", 0, 0, 0], ["Rb", "9e", 0.5, 0, 0], ["La", "3b", 0, 0, 0.5], ["Np", "9d", 0.5, 0, 0.5], ["S", "6c", 0, 0, 0.2317], ["S", "18h", 0.1639, 0.8361, 0.1005]], "relaxed_in": "r²SCAN+rVV10", "starting_structure": "a calculated one from the Alexandria database"}, "values": {"electron_mass_mₑ": 0.55, "electron_masses_by_direction_mₑ": {"in the ab plane": 0.48, "along c": 0.77}, "electron_density_of_states_mass_mₑ": 0.58, "effective_density_of_conduction_states_at_300_K_per_cm3": 1.1e+19, "distance_to_the_next_conduction_band_of_its_spin_eV": 0.0, "distance_to_the_conduction_bottom_of_the_other_spin_eV": 0.37, "hole_mass_mₑ": 1.6, "hole_masses_by_direction_mₑ": {"in the ab plane": 1.1, "along c": 19}, "hole_density_of_states_mass_mₑ": 2.1, "effective_density_of_valence_states_at_300_K_per_cm3": 7.8e+19, "distance_to_the_next_valence_band_of_its_spin_eV": 0.0, "distance_to_the_valence_top_of_the_other_spin_eV": 2.15}, "ground_state": {"method": "r²SCAN+rVV10", "program": "dft", "energy_above_hull_meV_per_atom": 0, "magnetic_order": "ferromagnetic", "kind_of_order_is_decided_in_this_method": false}, "notes_on_the_results": {"notes": ["Two bands of one spin meet at the conduction bottom, to within 5 meV.", "Two bands of one spin meet at the valence top, to within 5 meV.", "The gap of these bands, 0.66 eV, is well under HSE06's, 1.57, so their edges may be other states than the real ones, or have other shapes.", "The remaining notes are on the crystal's structure and ground state.", "The magnetic order is undecided, since the lowest states are too close to rank with confidence.", "The gap depends on the order: in r²SCAN+rVV10 and on the same k-points, another state, with opposed spins and no net moment, has a gap that is 0.14 eV wider."]}, "run_times": {"this_property": ["r²SCAN+rVV10 single point with band energies, 6 runs (16 atoms, 98 k-points, spin-polarised): from 55 s (bands at 94 k-points) to 3.0 min (bands at 320 k-points) on 16 vCPUs, summing to 11 min.", "BoltzTraP2, band interpolation and Boltzmann transport (16 atoms, 12 bands, 460 irreducible k-points): 11 s on 4 vCPUs (Intel Xeon).", "Together these used 2.9 vCPU-hours."]}}